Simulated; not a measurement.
{"formula": "NaLiPbF6", "space_group": "P-31c", "property": "Bader charges", "method": {"name": "r²SCAN, with Bader's analysis of the density", "program": "our DFT code", "known_error": "In our tests on over 100 crystals, our DFT code's and VASP's mean charges of an element differed by 0.01 e in the median, and by about 0.3 e at most, in perchlorates, where our DFT code's match a calculation with all the electrons."}, "notes": ["A Bader charge is not an oxidation state: in a salt it's usually smaller, and in an alloy it also counts how the atoms share the space.", "Our own script averages the atoms' charges, and gives any maximum of the density on a bond between two like atoms of a non-metal or metalloid to those atoms.", "The values leave out spin–orbit coupling.", "The remaining notes are on the crystal's structure and ground state.", "The gap of a halide in r²SCAN is typically 25 to 35% too narrow, by our tests."], "values": {"mean_charges_e": {"Na": 0.92, "Li": 0.92, "Pb": 2.49, "F": -0.72}, "mean_basin_volumes_Å3": {"Na": 8.4, "Li": 2.9, "Pb": 13.1, "F": 16.1}}, "structure": {"cell": {"a": 5.356, "c": 9.72}, "sites": [["Na", "2b", 0, 0, 0], ["Li", "2c", "1/3", "2/3", 0.25], ["Pb", "2d", "2/3", "1/3", 0.25], ["F", "12i", 0.0068, 0.3579, 0.1363]], "relaxed_in": "r²SCAN", "starting_structure": "a calculated one from the Alexandria database"}, "ground_state": {"method": "r²SCAN", "program": "our DFT code", "energy_above_hull_meV_per_atom": 22, "magnetic_order": "none"}, "run_times": {"this_property": ["Our DFT code, r²SCAN single point with Bader charges (18 atoms, 196 k-points): 14 s on 4 vCPUs (Intel Xeon)."]}}